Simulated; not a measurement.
{"formula": "RbLiSr2Br6", "space_group": "R3", "property": "refractive index and optical absorption", "method": {"name": "r²SCAN+rVV10 by independent particles, moved to HSE06's gap, without excitons, local fields, phonons or spin–orbit coupling", "program": "dft", "known_error": "In our tests on 54 crystals with direct gaps over 1.2 eV, it missed the refractive index measured below the gap by 3% on average, while Abbe numbers were about a quarter too high, and absorption near the edge was often only half the measured."}, "notes": ["The onsets rest on HSE06's gap, which is too narrow in such halides, and leave out excitons, which lower a real edge and so take back part of that error. In our tests on five, that gap lay from 1.5 eV under the measured edge of absorption to 0.3 above it.", "The remaining notes are on the crystal's structure and ground state.", "The gap of a halide in r²SCAN+rVV10 is typically 25 to 35% too narrow, by our tests."], "caution": "Some of these results are doubtful; see the notes after them.", "values": {"refractive_index_at_long_wavelengths": 1.7, "electronic_permittivity": 2.87, "refractive_index_at_589_nm": 1.72, "refractive_index_at_589_nm_by_polarisation": {"across c": 1.73, "along c": 1.72}, "birefringence_at_long_wavelengths": 0.007, "birefringence_at_589_nm": 0.008, "abbe_number": 36, "onset_of_direct_absorption_at_1_per_μm_eV": 5.76, "onset_above_band_gap_eV": 0.03, "onset_of_direct_absorption_at_10_per_μm_eV": 6.57, "direct_absorption_at_589_nm_per_μm": 0, "efficiency_of_an_ideal_solar_cell_0.5_μm_thick_by_direct_absorption_percent": 0.0}, "structure": {"cell": {"a": 7.693, "c": 20.519}, "sites": [["Rb", "3a", 0, 0, 0], ["Li", "3a", 0, 0, 0.4725], ["Sr", "3a", 0, 0, 0.2797], ["Sr", "3a", 0, 0, 0.795], ["Br", "9b", 0.0162, 0.3293, 0.5466], ["Br", "9b", 0.0309, 0.6164, 0.0523]], "relaxed_in": "r²SCAN+rVV10", "starting_structure": "a calculated one from the Alexandria database"}, "ground_state": {"method": "r²SCAN+rVV10", "program": "dft", "energy_above_hull_meV_per_atom": 90, "magnetic_order": "none"}, "notes_on_the_results": {"notes": ["Every transition is moved up by 0.61 eV, which makes the least direct gap 5.72 eV, as in HSE06. That is also its band gap.", "The transition across r²SCAN+rVV10's least direct gap, at Γ, is allowed: its Kane energy 2|p|²/m is 5.97 eV, as a mean over polarisations (5.2 across c and 7.5 along c). That is summed over the 3 transitions within about 0.03 eV of the lowest.", "The polarisations' onsets lie close together: their spread, from where one reaches 1 per μm to where all do, is 0.03 eV.", "Up to 13 eV, the mean ε₂, smoothed by 0.1 eV, has a peak of 4.7 at 7.5 eV.", "Spin–orbit coupling, which is left out, narrows the least direct gap by 0.15 eV, and may move the onsets by as much."]}, "run_times": {"this_property": ["HSE06 single point with band energies (10 atoms, 16 k-points, bands at 2 k-points): 25 s on 16 vCPUs (Intel Xeon).", "r²SCAN+rVV10 single point with independent-particle optics (10 atoms, 4×4×4 k-mesh, 107 bands, k·p interpolation between the k-points): 76 s on 4 vCPUs (Intel Xeon).", "r²SCAN+rVV10 single point with independent-particle optics (10 atoms, 4×4×4 k-mesh, 1 k-point for the optics, 43 empty bands): 73 s on 4 vCPUs (Intel Xeon).", "Together these used 17 vCPU-minutes."]}}